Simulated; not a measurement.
{"material": "Sc₃Si₅ on InAs(110)", "family": "semiconductors under one contact", "design": {"semiconductor": "InAs", "face": "(110)", "contact": "Sc3Si5"}, "name": "Sc₃Si₅ on InAs(110)", "semiconductor": "InAs", "semiconductor_face": "(110)", "contact": "Sc3Si5", "contact_structure": "AlB₂ type with ordered vacancies", "contact_space_group": "P-62m", "spin": "none, so any magnetic order is left out", "terminating_element": null, "segregated_element": null, "method": "Periodic cells of alternating semiconductor and contact, each with two interfaces and its own orientation of the contact, which takes the strain. The learned potential PET-MAD chose each cell's endings and arrangement. Our DFT code then relaxed all but the semiconductor's middle in r²SCAN (PAW, 480 eV). A barrier joins r²SCAN's Fermi level to the bulk's HSE06 band edges through the electrostatic potential in that middle, with spin–orbit coupling in the valence edge. It and the interface energy are means of the cell's two interfaces. The interface energy is against the bulk semiconductor and the strained contact, whose strain energy is the learned potential's, at the chemical potentials given, which are in the middle of any range that is left free, and against the pure element for any added atoms. That with no reservoir has each cell at the potentials that favour it least, of those that the two crystals allow. A relaxation has settled once its forces are under 0.12 eV/Å and the next step promises under 0.03 eV, or once they are under 0.35 eV/Å and two steps have gained under 0.03 eV.", "check_against_measurements": {"summary": "The calculated electron barriers were compared with 84 published values, for cleanly laid metals and a few silicides on 16 semiconductors, and their difference between two semiconductors under one contact was 0.42 eV off (root mean square), or 0.38 eV without two partly finished cases. Diamond, SiC, GaN and ZnO were then set aside, as their barriers had been 0.6 to 1.2 eV off in separate checks of changing the contact, and on the other eleven it was 0.30 eV off, against 0.58 eV for predicting none, with barriers that were 0.16 eV too low on average, and nearly 0.4 eV on ZnS, ZnTe and CdTe. The difference between two contacts on one III–V crystal was worse than predicting none, and so was that between two nitrides or other such compounds on Si or Ge. On Ge, counting a later comparison, six of the seven contacts that were calculated under 0.35 eV measure 0.49 to 0.60. The ordered alloys, InAs, GaSb, AlSb, AlP, BP, BAs, BeTe, CdSe, the polar faces of CdS, compound contacts on any of these but Si and Ge, hole barriers, interface energies and the effect of changing the face are unchecked.", "properties": {"electron barrier": {"bar": "missed, with an error in a change of 0.42 eV, against a bar of 0.40 and 1.50 for predicting no change, once two partly finished cases are counted", "least_change_taken_as_resolved": "0.45 eV"}}, "failed": {"a barrier's change between two contacts on one III–V crystal": "an error in a change of 0.22 eV, against a bar of 0.40 and 0.17 for predicting no change", "a barrier's change between two nitrides or other such compounds on Si or Ge": "an error in a change of 0.36 eV, against a bar of 0.40 and 0.26 for predicting no change"}}, "notes": ["arsenic's chemical potential is against its layers as r²SCAN relaxed them, which lie much further apart than in grey arsenic", "every interface is clean and at 0 K; the search lets the outer 3 to 4 Å of each crystal mix, which for a reactive metal can take up most or all of the contact, as that may be only 11 Å thick", "the search is short and can miss the lowest arrangement, and the barriers have no image lowering or band bending", "the k-mesh is shifted to leave out the zone's centre, so states at a band's very edge aren't sampled; a negative barrier means that the Fermi level lies in the band, and its size is rough", "VASP supplied the band edges' small steps from the k-mesh to the true extrema, and the spin–orbit shift"], "caution": "Some of these results are doubtful; see the notes after them.", "electron_barrier_eV": -0.41, "hole_barrier_eV": 0.66, "hse06_band_gap_eV": 0.25, "interface_energy_J_per_m2": -0.07, "interface_energy_with_no_reservoir_J_per_m2": 0.76, "values_are": "means over the cells", "cells_without_a_result": 0, "barrier_standard_error_eV": 0.14, "barrier_standard_error_is": "from the 0.14 eV by which such a contact's cells usually scatter", "chemical_potentials_against_the_elements_eV": {"In": -0.39, "As": -0.39, "Sc": -0.86, "Si": -0.51}, "cells": [{"contact_face": "(11-20)", "contact_strains_percent": [-3.1, -3.7], "area_angstrom2": 79.1, "formula": "As37In35Sc32Si39", "electron_barrier_eV": -0.41, "hole_barrier_eV": 0.66, "interface_energy_J_per_m2": -0.07, "rough_electron_barriers_at_the_semiconductors_upper_and_lower_faces_from_the_field_in_its_middle_eV": [-0.48, -0.34], "k_mesh": [4, 4, 1], "largest_force_eV_per_angstrom": 0.099, "relaxation_settled": true, "thickest_mixed_layer_angstrom": 2.0, "contact_atoms": 71, "contact_atoms_over_3.6_angstrom_from_the_semiconductors": 46, "structure_from_the_learned_potential": {"lattice_angstrom": [[4.319, 6.108, 0.0], [-8.638, 6.108, 0.0], [-2.74, -1.923, 40.665]], "species": ["Sc", "Sc", "Sc", "Sc", "Si", "Si", "Si", "Si", "Si", "Si", "Si", "Si", "Si", "Sc", "Sc", "Sc", "Sc", "Sc", "Sc", "As", "As", "As", "As", "In", "Sc", "As", "In", "In", "In", "As", "In", "In", "As", "As", "In", "In", "As", "In", "As", "In", "As", "In", "As", "In", "As", "In", "As", "In", "As", "In", "As", "In", "As", "In", "As", "In", "As", "In", "As", "In", "As", "In", "As", "In", "As", "In", "As", "In", "As", "In", "As", "In", "As", "As", "In", "As", "In", "In", "As", "In", "As", "In", "As", "In", "In", "In", "Sc", "In", "As", "As", "As", "As", "As", "Sc", "Sc", "Sc", "Sc", "Sc", "Sc", "Si", "Si", "Si", "Si", "Si", "Si", "Si", "Si", "Si", "Si", "Sc", "Sc", "Sc", "Sc", "Sc", "Sc", "Si", "Si", "Si", "Si", "Si", "Si", "Si", "Si", "Si", "Si", "Sc", "Sc", "Sc", "Sc", "Sc", "Sc", "Si", "Si", "Si", "Si", "Si", "Si", "Si", "Si", "Si", "Si", "Sc", "Sc"], "cartesian_positions_angstrom": [[-2.164, 2.586, -15.731], [-0.007, 5.633, -15.715], [-5.289, 4.762, -15.663], [-3.112, 7.84, -15.658], [-2.631, 5.178, -15.162], [-0.493, 8.27, -15.165], [0.456, 3.039, -14.554], [-3.605, 10.509, -14.482], [2.846, 5.916, -14.455], [-5.994, 7.554, -14.378], [1.037, 7.213, -13.69], [-4.113, 6.217, -13.611], [-1.862, 9.221, -13.362], [-1.488, 6.56, -12.995], [-3.605, 3.664, -12.892], [-0.798, 1.713, -12.528], [-4.399, 8.783, -12.502], [1.304, 4.659, -12.441], [-6.485, 5.659, -12.345], [-4.774, 11.374, -11.974], [-1.314, 4.234, -11.624], [-6.878, 8.239, -11.604], [0.732, 7.239, -11.295], [-3.457, 6.411, -10.842], [-1.52, 8.544, -10.406], [-4.938, 4.706, -9.589], [-3.953, 10.147, -9.63], [-2.574, 3.152, -9.547], [1.548, 3.722, -9.233], [-2.071, 7.647, -7.828], [0.04, 5.925, -7.691], [-4.3, 12.152, -7.619], [-6.55, 7.744, -7.594], [2.156, 7.614, -7.548], [-4.333, 6.287, -7.407], [-2.16, 9.162, -5.399], [-4.319, 4.581, -5.399], [-6.478, 9.162, -5.399], [-4.319, 10.689, -5.399], [-2.16, 3.054, -5.399], [0.0, 4.581, -5.399], [-4.319, 6.108, -3.239], [-2.16, 7.635, -3.239], [-8.638, 6.108, -3.239], [-6.478, 7.635, -3.239], [0.0, 6.108, -3.239], [-2.16, 1.527, -3.239], [-2.16, 9.162, -1.08], [-4.319, 4.581, -1.08], [-6.478, 9.162, -1.08], [-4.319, 10.689, -1.08], [-2.16, 3.054, -1.08], [0.0, 4.581, -1.08], [-4.319, 6.108, 1.08], [-2.16, 7.635, 1.08], [-8.638, 6.108, 1.08], [-6.478, 7.635, 1.08], [0.0, 6.108, 1.08], [-2.16, 1.527, 1.08], [-2.16, 9.162, 3.239], [-4.319, 4.581, 3.239], [-6.478, 9.162, 3.239], [-4.319, 10.689, 3.239], [-2.16, 3.054, 3.239], [0.0, 4.581, 3.239], [-4.319, 6.108, 5.399], [-2.16, 7.635, 5.399], [-8.638, 6.108, 5.399], [-6.478, 7.635, 5.399], [0.0, 6.108, 5.399], [-2.16, 1.527, 5.399], [-2.227, 3.1, 7.47], [-4.26, 10.662, 7.524], [-0.019, 4.523, 7.534], [-6.434, 9.175, 7.566], [-4.356, 4.61, 7.592], [-2.139, 9.062, 7.639], [-0.008, 0.198, 9.456], [2.018, 7.682, 9.627], [-0.154, 6.043, 9.654], [-6.414, 7.745, 9.837], [-4.402, 5.993, 9.871], [-2.208, 7.695, 9.961], [-0.891, 9.668, 11.571], [-0.298, 4.314, 12.013], [-4.151, 11.44, 12.072], [1.955, 7.219, 12.169], [-6.027, 8.232, 12.532], [-0.102, 1.839, 13.194], [2.116, 4.822, 13.259], [0.353, 8.391, 13.845], [-2.543, 10.443, 13.908], [-1.86, 5.366, 14.123], [-2.11, 7.908, 15.055], [-4.329, 4.768, 15.07], [-7.089, 6.793, 15.247], [-4.928, 9.824, 15.257], [-1.579, 2.878, 15.31], [0.578, 5.935, 15.318], [3.265, 6.33, 15.946], [1.071, 3.301, 15.992], [-4.448, 7.205, 16.276], [0.039, 8.609, 16.612], [-2.09, 10.12, 16.655], [-2.292, 5.683, 16.676], [-3.907, 11.407, 17.402], [1.814, 7.357, 17.425], [-0.402, 4.343, 17.427], [-6.08, 8.356, 17.418], [2.185, 4.8, 18.329], [0.029, 1.756, 18.333], [-0.581, 6.766, 18.571], [-2.748, 3.705, 18.568], [-3.691, 8.927, 18.535], [-5.818, 5.916, 18.536], [-1.06, 9.387, 18.897], [-3.201, 6.322, 19.018], [-4.265, 11.656, 19.787], [-6.442, 8.614, 19.808], [2.195, 7.089, 19.821], [0.012, 4.054, 19.796], [0.371, 8.379, 20.608], [-1.787, 5.321, 20.629], [-2.467, 10.384, 20.603], [-4.638, 7.338, 20.616], [-2.137, 7.866, 21.529], [-4.302, 4.807, 21.536], [-4.878, 9.808, 21.767], [-7.047, 6.742, 21.768], [0.639, 5.899, 21.76], [-1.518, 2.845, 21.76], [3.284, 6.319, 22.222], [1.114, 3.272, 22.19], [0.02, 8.628, 23.001], [-2.139, 5.571, 23.015], [-2.093, 10.116, 23.09], [-4.279, 7.084, 23.035], [-3.937, 11.42, 23.863], [-6.094, 8.367, 23.807], [1.838, 7.349, 23.797], [-0.325, 4.288, 23.824], [2.185, 4.809, 24.692], [0.041, 1.749, 24.715]]}, "structure_relaxed_in_r2scan": {"lattice_angstrom": [[4.319, 6.108, 0.0], [-8.638, 6.108, 0.0], [-2.795, -1.897, 40.701]], "species": ["Sc", "Sc", "Sc", "Sc", "Si", "Si", "Si", "Si", "Si", "Si", "Si", "Si", "Si", "Sc", "Sc", "Sc", "Sc", "Sc", "Sc", "As", "As", "As", "As", "In", "Sc", "As", "In", "In", "In", "As", "In", "In", "As", "As", "In", "In", "As", "In", "As", "In", "As", "In", "As", "In", "As", "In", "As", "In", "As", "In", "As", "In", "As", "In", "As", "In", "As", "In", "As", "In", "As", "In", "As", "In", "As", "In", "As", "In", "As", "In", "As", "In", "As", "As", "In", "As", "In", "In", "As", "In", "As", "In", "As", "In", "In", "In", "Sc", "In", "As", "As", "As", "As", "As", "Sc", "Sc", "Sc", "Sc", "Sc", "Sc", "Si", "Si", "Si", "Si", "Si", "Si", "Si", "Si", "Si", "Si", "Sc", "Sc", "Sc", "Sc", "Sc", "Sc", "Si", "Si", "Si", "Si", "Si", "Si", "Si", "Si", "Si", "Si", "Sc", "Sc", "Sc", "Sc", "Sc", "Sc", "Si", "Si", "Si", "Si", "Si", "Si", "Si", "Si", "Si", "Si", "Sc", "Sc"], "cartesian_positions_angstrom": [[-2.15, 2.543, -15.735], [0.046, 5.657, -15.728], [-5.231, 4.731, -15.692], [-3.048, 7.822, -15.684], [-2.58, 5.155, -15.126], [-0.448, 8.256, -15.154], [0.29, 3.17, -14.546], [-3.505, 10.463, -14.545], [2.893, 5.888, -14.48], [-6.349, 7.816, -14.032], [1.092, 7.184, -13.672], [-4.158, 6.263, -13.639], [-1.799, 9.196, -13.349], [-1.473, 6.517, -12.972], [-3.521, 3.673, -12.872], [-0.702, 1.664, -12.569], [-4.329, 8.827, -12.525], [1.386, 4.601, -12.453], [-6.479, 5.597, -12.354], [-4.746, 11.371, -11.874], [-1.197, 4.167, -11.56], [-6.771, 8.142, -11.572], [0.695, 7.196, -11.277], [-3.508, 6.477, -10.883], [-1.529, 8.564, -10.366], [-4.843, 4.702, -9.584], [-4.035, 10.013, -9.574], [-2.551, 3.11, -9.567], [1.527, 3.919, -9.242], [-2.11, 7.669, -7.776], [-0.02, 5.93, -7.706], [-4.287, 12.153, -7.65], [-6.567, 7.786, -7.652], [2.14, 7.603, -7.543], [-4.374, 6.312, -7.411], [-2.16, 9.162, -5.399], [-4.319, 4.581, -5.399], [-6.478, 9.162, -5.399], [-4.319, 10.689, -5.399], [-2.16, 3.054, -5.399], [0.0, 4.581, -5.399], [-4.319, 6.108, -3.239], [-2.16, 7.635, -3.239], [-8.638, 6.108, -3.239], [-6.478, 7.635, -3.239], [0.0, 6.108, -3.239], [-2.16, 1.527, -3.239], [-2.16, 9.162, -1.08], [-4.319, 4.581, -1.08], [-6.478, 9.162, -1.08], [-4.319, 10.689, -1.08], [-2.16, 3.054, -1.08], [0.0, 4.581, -1.08], [-4.319, 6.108, 1.08], [-2.16, 7.635, 1.08], [-8.638, 6.108, 1.08], [-6.478, 7.635, 1.08], [0.0, 6.108, 1.08], [-2.16, 1.527, 1.08], [-2.16, 9.162, 3.239], [-4.319, 4.581, 3.239], [-6.478, 9.162, 3.239], [-4.319, 10.689, 3.239], [-2.16, 3.054, 3.239], [0.0, 4.581, 3.239], [-4.319, 6.108, 5.399], [-2.16, 7.635, 5.399], [-8.638, 6.108, 5.399], [-6.478, 7.635, 5.399], [0.0, 6.108, 5.399], [-2.16, 1.527, 5.399], [-2.244, 3.109, 7.479], [-4.272, 10.675, 7.525], [-0.025, 4.526, 7.52], [-6.442, 9.175, 7.574], [-4.376, 4.624, 7.573], [-2.144, 9.061, 7.65], [0.014, 0.203, 9.484], [2.007, 7.673, 9.627], [-0.172, 6.023, 9.67], [-6.439, 7.794, 9.846], [-4.416, 6.04, 9.872], [-2.192, 7.713, 9.968], [-0.53, 9.554, 11.39], [-0.209, 4.257, 12.011], [-4.11, 11.384, 12.086], [1.96, 7.209, 12.174], [-5.965, 8.185, 12.574], [-0.098, 1.808, 13.209], [2.137, 4.824, 13.278], [0.342, 8.408, 13.826], [-2.544, 10.46, 14.036], [-1.852, 5.371, 14.136], [-2.086, 7.912, 15.058], [-4.317, 4.748, 15.07], [-7.1, 6.804, 15.301], [-4.927, 9.833, 15.312], [-1.586, 2.867, 15.332], [0.591, 5.949, 15.334], [3.277, 6.325, 16.003], [1.069, 3.313, 15.988], [-4.46, 7.217, 16.254], [0.126, 8.546, 16.524], [-2.057, 10.096, 16.712], [-2.257, 5.661, 16.679], [-3.886, 11.395, 17.447], [1.827, 7.348, 17.46], [-0.403, 4.345, 17.44], [-6.085, 8.362, 17.404], [2.186, 4.795, 18.312], [0.034, 1.756, 18.318], [-0.557, 6.771, 18.589], [-2.742, 3.68, 18.586], [-3.719, 8.927, 18.558], [-5.824, 5.944, 18.554], [-1.063, 9.394, 19.002], [-3.199, 6.323, 19.055], [-4.281, 11.67, 19.809], [-6.425, 8.602, 19.804], [2.187, 7.097, 19.828], [0.015, 4.053, 19.805], [0.374, 8.379, 20.637], [-1.779, 5.315, 20.628], [-2.479, 10.395, 20.613], [-4.638, 7.338, 20.642], [-2.129, 7.866, 21.5], [-4.301, 4.799, 21.503], [-4.87, 9.812, 21.794], [-7.046, 6.734, 21.794], [0.62, 5.911, 21.801], [-1.534, 2.854, 21.796], [3.28, 6.321, 22.276], [1.111, 3.278, 22.164], [-0.01, 8.65, 23.05], [-2.122, 5.556, 22.998], [-2.151, 10.16, 23.025], [-4.288, 7.091, 23.027], [-3.946, 11.426, 23.928], [-6.108, 8.378, 23.804], [1.819, 7.366, 23.82], [-0.3, 4.265, 23.835], [2.193, 4.838, 24.744], [0.015, 1.725, 24.774]]}}], "notes_on_the_results": {"notes": ["at electron barriers under 0.11 eV the Fermi level is inside r²SCAN's own conduction band, whose electrons may hold the barrier up", "in its cell the two crystals have mixed, so the interface isn't abrupt: the barrier there is that of the mixed layer found, and not of the contact's own crystal and face, and the interface energy includes the heat of that reaction, as far as this thin cell and short search let it go", "the search could add or remove atoms at the chemical potentials given, as if from a reservoir, and the interface energy includes what that gained; had the two crystals been their only source, with pure elements left over, the same cells would give 0.76 J/m², or less if those elements reacted in turn"]}, "run_times": ["structure search with the learned potential PET-MAD, 3 runs (135 to 147 atoms): 516 to 567 s each on 16 vCPUs (Intel Xeon).", "r²SCAN relaxation in our DFT code (143 atoms): 410 s on 16 vCPUs (Intel Xeon).", "r²SCAN single point in our DFT code (143 atoms): 459 s on 60 vCPUs (AMD EPYC)."]}